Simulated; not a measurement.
{"formula": "LiMoO2(AsO4)", "space_group": "P2_1", "property": "band gap", "method": {"name": "HSE06, without phonons or spin–orbit coupling, but for the values that name the coupling", "program": "dft"}, "notes": ["Coordinates of k are in the reciprocal axes of the conventional cell."], "values": {"band_gap_eV": 4.05, "gap_type": "direct", "valence_top_at": "zone-boundary point k = (0, 0, 0.5)", "conduction_bottom_at": "zone-boundary point k = (0, 0, 0.5)", "least_direct_gap_eV": 4.05, "band_gap_with_spin_orbit_eV": 4.05}, "structure": {"cell": {"a": 5.148, "b": 8.54, "c": 10.349, "beta": 94.89}, "sites": [["Li", "2a", -0.0163, 0, 0.377], ["Li", "2a", 0.2931, 0.3217, 0.8943], ["Mo", "2a", 0.1198, 0.6412, 0.3383], ["Mo", "2a", 0.3204, 0.1553, 0.1507], ["As", "2a", 0.1605, 0.9233, 0.8902], ["As", "2a", 0.3711, 0.29, 0.4599], ["O", "2a", 0.034, 0.1125, 0.2163], ["O", "2a", 0.0711, 0.2943, 0.726], ["O", "2a", 0.109, 0.9685, 0.729], ["O", "2a", 0.1217, 0.3612, 0.0592], ["O", "2a", 0.1657, 0.1494, 0.4973], ["O", "2a", 0.2338, 0.0989, 0.9624], ["O", "2a", 0.2494, 0.4714, 0.4825], ["O", "2a", 0.3331, 0.786, 0.454], ["O", "2a", 0.3444, 0.6157, 0.2316], ["O", "2a", 0.394, 0.7915, 0.9291], ["O", "2a", 0.4501, 0.2738, 0.3047], ["O", "2a", 0.4924, 0.985, 0.1743]], "relaxed_in": "r²SCAN", "starting_structure": "a measured one from the Crystallography Open Database"}, "ground_state": {"method": "r²SCAN", "program": "dft", "energy_above_hull_meV_per_atom": 19, "band_gap_eV": 2.85, "magnetic_order": "none"}, "notes_on_the_results": {"notes": ["Spin–orbit coupling doesn't change the gap in r²SCAN on this structure, and so is taken not to change HSE06's."], "on_the_method": {"known_error": "In our tests on 35 oxides of early transition metals to which it gave over 4 eV, HSE06's gap was always wider than the measured one, mostly an edge of absorption, by 1.0 eV on average."}}, "run_times": {"this_property": ["HSE06 single point with band energies (36 atoms, 24 k-points, bands at 4 k-points): 80 s on 16 vCPUs (AMD EPYC).", "r²SCAN+SOC single point with band energies (36 atoms, 24 k-points, with a search for the band edges over many further k-points): 2.5 min on 16 vCPUs (AMD EPYC).", "Together these used 62 vCPU-minutes.", "Of these, the runs added for a study of the band edges with spin–orbit coupling (methods run: r²SCAN+SOC) used 40 vCPU-minutes.", "A calculation may also rest on runs that weren't added for it."]}}